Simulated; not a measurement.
{"formula": "TlBa2ReN4", "space_group": "P2_1/m", "property": "spin–orbit splittings at the band edges", "method": {"name": "r²SCAN with spin–orbit coupling", "program": "dft", "known_error": "In our tests on 11 semiconductors with no atom heavier than tellurium, r²SCAN's split-off energies were typically 5% under the measured ones (in Carrier and Wei, arXiv:cond-mat/0403409), while its gaps are usually too narrow, and its spin splittings have had only one test against measurement (Sakano et al., arXiv:1205.3005)."}, "notes": ["The bands, and so the gap, were made self-consistent with spin–orbit coupling, with no atom moved.", "The crystal has an inversion, which with time reversal keeps every level twofold, so no band's spins are split.", "Coordinates of k are in the reciprocal axes of the conventional cell.", "The remaining notes are on the crystal's structure and ground state.", "The gap in r²SCAN is typically 20 to 30% too narrow, by our tests."], "values": {"r²SCAN_gap_without_the_coupling_eV": 2.27, "r²SCAN_gap_with_the_coupling_eV": 2.19, "valence_top_at": "near k = (0.19, 0.46, 0.08)", "conduction_bottom_at": "zone-boundary point k = (0, 0, 0.5)", "valence_spin_splitting_meV": 0, "valence_spin_splitting_coefficient_α_eV_Å": 0, "conduction_spin_splitting_meV": 0, "conduction_spin_splitting_coefficient_α_eV_Å": 0}, "structure": {"cell": {"a": 6.206, "b": 6.122, "c": 8.515, "beta": 96.51}, "sites": [["Tl", "2e", 0.2436, 0.25, 0.2205], ["Ba", "2e", 0.7281, 0.25, 0.0087], ["Ba", "2e", 0.7466, 0.25, 0.5118], ["Re", "2e", 0.2741, 0.25, 0.7124], ["N", "2e", 0.0274, 0.25, 0.8027], ["N", "2e", 0.1959, 0.25, 0.4994], ["N", "4f", 0.4387, 0.0097, 0.7682]], "relaxed_in": "r²SCAN", "starting_structure": "a calculated one from the Open Quantum Materials Database"}, "ground_state": {"method": "r²SCAN", "program": "dft", "energy_above_hull_meV_per_atom": 0, "magnetic_order": "none"}, "notes_on_the_results": {"notes": ["Without the coupling, neither edge is a threefold level that lies clear of the other bands, so no split-off energy is given."]}, "run_times": {"this_property": ["r²SCAN+SOC single point with band energies (16 atoms, 36 k-points, with a search for the band edges over many further k-points): 17 s on 16 vCPUs (AMD EPYC)."]}}